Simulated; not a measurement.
{"material": "amorphous Cu₉₀Hf₁₀", "nominal_atomic_percent": {"Cu": 90.0, "Hf": 10.0}, "how_its_cells_were_made": "The learned potential PET-MAD-S 1.6 cooled 6 melts of about 100 atoms (starting temperature 1500 to 1900 K) at 13 to 36 K/ps, with its pressure corrected to DFT's, to 45% of their starting temperature, and then to 300 K in a few ps. VASP, in r²SCAN at one k-point, without spin, then relaxed each glass's atoms and volume at 0 K. So fast a quench leaves more disorder than a real glass has, and the composition may really crystallise or unmix.", "remarks": ["Some of these results are doubtful; see the notes after them."], "cells": 4, "density": {"method": "The volume that VASP's r²SCAN gave after the learned potential's quench.", "known_error": "Against 31 measured amorphous metals it was 3% high on average, and its root-mean-square error in a change was 9%.", "g_per_cm3": 9.81}, "resistivity": {"method": "Calculated by the Kubo–Greenwood formula, in r²SCAN without spin, by our plane-wave PAW DFT code, at 500 eV on a shifted 3×3×3 mesh. The formula's delta function is broadened to a half-width of 0.1 eV at 1/e of its height. The cells' conductivities are averaged over the axes and then over the cells. The structure is VASP's relaxed one, with no thermal motion, so the temperature enters only by the Fermi function. Spin–orbit coupling, localisation beyond the cell, and a real sample's impurities, voids and surfaces are left out.", "known_error": "It narrowly missed our bar on 93 measured amorphous metals with under 40% of Mn, Fe and Co. It was about 10% low on average, and the root-mean-square error of the logarithm was 26% (32% among films), against 53% for one constant. By a split made afterwards, the 71 that are based on transition metals give 21% against 28%, with 83% of clearly different pairs in the right order, where our bar is 85%. All ten that measure over 300 µΩ cm came out at 0.4 to 0.7 of that. Only one of the 93 held nitrogen, and none was a boride or phosphide of an early transition metal.", "numerical_tests": "In tests on other cells, a 4×4×4 mesh moved seven resistivities by −2 to +7%. In PBEsol, 200 atoms moved three glasses' by about 1%, and raised a better conductor's by 19%. Our own sum on VASP's matrix elements agreed within 3% in three cells, in r²SCAN and PBEsol.", "cautions": ["Some of these results are doubtful; see the notes after them."], "at_300_k_microohm_cm": 85.0, "its_standard_error_over_the_cells": 1.0, "by_cell_microohm_cm": {"1": 82.2, "2": 86.1, "3": 87.3, "4": 84.5}, "at_other_broadenings_microohm_cm": {"0.05 eV": 89.1, "0.2 eV": 88.4, "0.4 eV": 99.8}, "notes_on_the_results": {"cautions": ["In cells 2 and 4, Bragg reflections are stronger than in most of our glasses, and such partial order can lower the resistivity.", "In cell 4, the program found no broadening at which the conductivity is level at 300 K.", "Among the 16 checked alloys that were calculated at under 100 µΩ cm, one constant did nearly as well as this method (27% against 24%), and so good a conductor can need a larger cell."]}}, "thermal_conductivity": {"method": "The electrons' part is from the same Kubo–Greenwood sums, in r²SCAN without spin, by our plane-wave PAW DFT code. The vibrations' part is by the harmonic theory of Allen and Feldman, in r²SCAN without spin, by our plane-wave PAW DFT code. That relaxed the atoms of cells 1 and 2 again, and found the force constants by perturbation theory, at 500 eV and Γ with the levels smeared by 0.2 eV. They were interpolated to 4×4×4 wavevectors, and the theory's delta function was given a standard deviation of 0.51 meV. The structure is frozen at every temperature. Anharmonicity and the long free paths of sound waves are left out.", "known_error": "It failed our check on 17 totals from laboratories, with a root-mean-square error of the logarithm of 44%, against 42% for a guess from one resistivity for all. Without one paper's three Fe–Sn films, whose values are indirect, those are 27 and 39%. By a split made afterwards, the seven non-magnetic ones, all bulk glasses of Zr or Pd, give 9 and 15%, but are too few to judge by. The electrons' part has the resistivity's error. In five non-magnetic glasses the vibrations' part was 0.4 to 0.8 of what the measured total leaves after the Wiedemann–Franz law. Only room temperature was compared.", "total_at_300_k_w_per_m_k": 9.08, "electrons_part_at_300_k_w_per_m_k": 8.35, "their_lorenz_number_v2_per_k2": 2.36e-08, "vibrations_part_at_300_k_w_per_m_k": 0.74, "total_by_temperature_w_per_m_k": {"100 K": 3.47, "150 K": 4.96, "200 K": 6.37, "250 K": 7.74, "300 K": 9.08, "400 K": 11.7, "500 K": 14.4, "600 K": 17.1}}, "thermopower": {"method": "The same Kubo–Greenwood sums, in r²SCAN without spin, by our plane-wave PAW DFT code.", "known_error": "It isn't converged in the mesh or the broadening, and halving or doubling that flipped its sign in about a third of 270 alloys. In three papers' nine glasses, eight of them based on Ca or Ga, its sign was right, and its root-mean-square error was 4 µV/K, against 6 for guessing zero. It didn't follow their changes with composition.", "at_300_k_microvolt_per_k": 1.1, "its_standard_error_over_the_cells": 2.0, "at_other_broadenings_microvolt_per_k": {"0.05 eV": 4.9, "0.2 eV": 1.9}}, "density_of_states": {"method": "Our sums over the same levels, in r²SCAN without spin, by our plane-wave PAW DFT code, each broadened by exp(−x²/s²) with s = 0.15 eV, and counting both spins.", "known_error": "It wasn't checked against measurements. A measured Sommerfeld coefficient is larger than the bare one, by the electrons' coupling to vibrations and spins.", "at_the_fermi_level_per_ev_and_atom": 0.41, "bare_sommerfeld_coefficient_mj_per_k2_and_mole_of_atoms": 0.96, "by_depth_below_the_fermi_level_per_ev_and_atom": {"0.5 eV": 0.4, "1 eV": 0.41, "1.5 eV": 0.58, "2 eV": 3.0, "2.5 eV": 3.19, "3 eV": 2.81, "3.5 eV": 2.8, "4 eV": 2.92, "4.5 eV": 1.59, "5 eV": 1.29, "5.5 eV": 0.51, "6 eV": 0.28, "6.5 eV": 0.2, "7 eV": 0.12, "7.5 eV": 0.17, "8 eV": 0.07}}, "thermodynamics": {"method": "Our harmonic sums over the modes of cells 1 and 2, in r²SCAN without spin, by our plane-wave PAW DFT code, at constant volume and with no part for electrons or spins.", "known_error": "They weren't checked against measurements. They leave out anharmonicity, expansion, the glass transition and the configurational entropy.", "heat_capacity_j_per_g_k": {"100 K": 0.218, "150 K": 0.271, "200 K": 0.295, "250 K": 0.307, "300 K": 0.315, "400 K": 0.322, "500 K": 0.326, "600 K": 0.328}, "vibrational_entropy_at_300_k_j_per_k_and_mole_of_atoms": 35.4, "zero_point_energy_mev_per_atom": 29.4}, "notes_on_the_results": {"remarks": ["1 of the 6 melts showed Bragg peaks at first, and ended amorphous only when cooled again, faster.", "1 of the 6 melts ended with crystallites or stacked layers, and is left out.", "One melt gave no relaxation. The relaxation stalled."]}, "run_times": ["r²SCAN ground state and Kubo–Greenwood sums in our DFT code, 4 runs (100 atoms): 300 to 380 s each on 16 vCPUs (AMD EPYC).", "r²SCAN relaxation, perturbation theory and Allen–Feldman sums in our DFT code, 2 runs (100 atoms): 1,087 to 1,095 s each on 16 vCPUs (AMD EPYC)."]}